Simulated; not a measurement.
{"formula": "Y4SiTeSe2", "space_group": "P2/m", "property": "Bader charges", "method": {"name": "r²SCAN+rVV10, with Bader's analysis of the density", "program": "our DFT code", "known_error": "In our tests on over 100 crystals, our DFT code's and VASP's mean charges of an element differed by 0.01 e in the median, and by about 0.3 e at most, in perchlorates, where our DFT code's match a calculation with all the electrons."}, "notes": ["Sites are numbered by element in the order of the structure's list, and are given only where an element's atoms differ by 0.05 e or more.", "A Bader charge is not an oxidation state: in a salt it's usually smaller, and in an alloy it also counts how the atoms share the space.", "Our own script averages the atoms' charges, and gives any maximum of the density on a bond between two like atoms of a non-metal or metalloid to those atoms.", "Electrons between the atoms, as in an electride, count as an atom's unless the density has a maximum there.", "The values leave out spin–orbit coupling."], "structure": {"cell": {"a": 7.148, "b": 4.139, "c": 7.299, "beta": 109.27}, "sites": [["Y", "2m", 0.2559, 0, 0.7759], ["Y", "2n", 0.2421, 0.5, 0.2295], ["Si", "1a", 0, 0, 0], ["Te", "1f", 0, 0.5, 0.5], ["Se", "1e", 0.5, 0.5, 0], ["Se", "1g", 0.5, 0, 0.5]], "relaxed_in": "r²SCAN+rVV10", "starting_structure": "a calculated one from the Alexandria database"}, "values": {"mean_charges_e": {"Y": 1.71, "Si": -2.21, "Te": -1.48, "Se": -1.57}, "charges_of_unlike_sites_e": {"Se1": -1.65, "Se2": -1.5}, "mean_basin_volumes_Å3": {"Y": 16.3, "Si": 34.5, "Te": 38.1, "Se": 32.9}}, "ground_state": {"method": "r²SCAN+rVV10", "program": "our DFT code", "energy_above_hull_meV_per_atom": 33, "magnetic_order": "none"}, "run_times": {"this_property": ["Our DFT code, r²SCAN+rVV10 single point with Bader charges (8 atoms, 420 k-points): 13 s on 16 vCPUs (AMD EPYC)."]}}